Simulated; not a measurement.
{"formula": "Y2FeSi4", "space_group": "Amm2", "property": "magnetic ground state among collinear orders", "method": {"name": "r²SCAN", "program": "dft", "known_error": "On metals of V to Ni other than oxides and halides in our tests, it told rightly whether a magnet has a net moment or is an antiferromagnet in 82 of 96, made strong magnets' net moments 14% too large on average, and gave moments to 13 of 22 that have no magnetic order. Its competing phases and elements may have used any of our builds. Put on one zero, their energies agreed within 0.13 meV per atom in nine of ten, but about one magnetic run in fifty ended in another state."}, "notes": ["The moments are spins alone, and a site's is that within a sphere whose radius is about 0.4 of its atom's shortest bond.", "r²SCAN puts the magnetic metals Cr, Fe and Co too low in energy beside many of their compounds, so one that has been made can seem unstable, most of all where that element is among its competing phases.", "Plain r²SCAN's moments in the antiferromagnetic metals that we tested were about right where the measured ones are large, but 1 to 2 μB too high where those are about 2 μB or less. Plain r²SCAN also gives moments, small or large, to many metals that have no magnetic order."], "caution": "Some of these results are doubtful; see the notes after them.", "values": {"magnetic_order": "antiferromagnetic", "kind_of_order_is_decided_in_this_method": true, "net_moment_μB_per_formula_unit": 0.0, "site_moments_μB": {"Fe": [1.48, -1.48]}, "list_of_orders": [{"order": "spins opposed in all of the Fe–Fe pairs at 3.97 Å, none at 4.10 Å and half at 8.03 Å", "energy_meV_per_magnetic_atom": -7.5}, {"order": "the ground state's order (spins opposed in all of the Fe–Fe pairs at 3.97 Å, none at 4.10 Å and all at 8.03 Å)", "energy_meV_per_magnetic_atom": -5.3}, {"order": "spins opposed in all of the Fe–Fe pairs at 3.97 Å, none at 4.10 Å and none at 8.03 Å", "energy_meV_per_magnetic_atom": -2.8}, {"order": "parallel spins (1.1 μB on Fe)", "energy_meV_per_magnetic_atom": 0}]}, "structure": {"cell": {"a": 3.947, "b": 4.1, "c": 15.674}, "sites": [["Y", "2a", 0, 0, 0], ["Y", "2b", 0.5, 0, 0.2084], ["Fe", "2a", 0, 0, 0.7963], ["Si", "2a", 0, 0, 0.358], ["Si", "2a", 0, 0, 0.6502], ["Si", "2b", 0.5, 0, 0.5561], ["Si", "2b", 0.5, 0, 0.8613]], "relaxed_in": "r²SCAN", "starting_structure": "a calculated one from the Alexandria database"}, "ground_state": {"method": "r²SCAN", "program": "dft", "energy_above_hull_meV_per_atom": 71}, "notes_on_the_results": {"notes": ["By their coarse meshes of k-points, the list's energies can be several meV off.", "Spins are opposed in all of the Fe–Fe pairs at 3.95 Å and in none at 4.10 Å. The spins form alternating (102) layers, 3.5 Å apart.", "This is the lowest state found from 13 collinear starts. The list's distances and energies, per Fe, are from rougher runs with fewer k-points, on the structure relaxed from parallel spins. With the two compared states relaxed and with the full k-points, this state lies 16.2 meV per Fe below parallel spins. The order that is lowest in the list ends 0.3 meV per Fe above this one. The list leaves out further states, from +9.0 up."]}}